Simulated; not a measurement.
{"formula": "BaCa3Rh", "space_group": "P6_3/mmc", "property": "magnetic ground state among collinear orders", "method": {"name": "r²SCAN", "program": "dft", "known_error": "On metals with no moment on V to Ni or in an f shell in our tests, it told rightly whether a magnet has a net moment or is an antiferromagnet in 4 of 7, gave moments to 7 of 18 that have no magnetic order, and made weak magnets' moments several times too large. Its competing phases and elements may have used any of our builds. Put on one zero, their energies agreed within 0.13 meV per atom in nine of ten, but about one magnetic run in fifty ended in another state."}, "notes": ["The moments are spins alone, and a site's is that within a sphere whose radius is about 0.4 of its atom's shortest bond.", "The polarisation is averaged over about 0.1 eV.", "r²SCAN can give a metal moments that are too large, or that the real one lacks, and can choose the wrong order."], "caution": "Some of these results are doubtful; see the notes after them.", "values": {"magnetic_order": "ferromagnetic", "kind_of_order_is_decided_in_this_method": true, "net_moment_μB_per_formula_unit": 0.68, "magnetisation_T": 0.041, "site_moments_μB": {"Ba": 0.15, "Rh": 0.08}, "spin_polarisation_at_fermi_level_percent": 9, "list_of_orders": [{"order": "parallel spins", "energy_meV_per_magnetic_atom": 0}, {"order": "no moments", "energy_meV_per_magnetic_atom": 64}]}, "structure": {"cell": {"a": 8.259, "c": 6.474}, "sites": [["Ba", "2c", "1/3", "2/3", 0.25], ["Ca", "6h", 0.8416, 0.6832, 0.25], ["Rh", "2a", 0, 0, 0]], "relaxed_in": "r²SCAN", "starting_structure": "a calculated one from the Alexandria database"}, "ground_state": {"method": "r²SCAN", "program": "dft", "energy_above_hull_meV_per_atom": 9}, "notes_on_the_results": {"notes": ["By their coarse meshes of k-points, the list's energies can be several meV off.", "This is the lowest state found from six collinear starts. The list's distances and energies, per Rh, are from rougher runs with fewer k-points, on the structure relaxed from parallel spins. With the two compared states relaxed and with the full k-points, the best other state lies 52 meV per Rh higher. Most of the moment lies outside the spheres of the atoms that count as magnetic, so these energies aren't couplings between those atoms' spins."]}}